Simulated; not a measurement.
{"material": "amorphous Si oxynitride with 78% N", "nominal_atomic_percent": {"N": 46.02, "O": 12.98, "Si": 41.0}, "how_its_cells_were_made": "The learned potential PET-MAD-S 1.6 cooled 6 melts of about 100 atoms (starting temperature 3500 to 4300 K) at 78 to 95 K/ps, with its pressure corrected to DFT's, to 45% of their starting temperature, and then to 300 K in a few ps. VASP, in r²SCAN+rVV10 without spin, then relaxed each glass's atoms and volume at 0 K. Springs kept the hot anions from pairing. So fast a quench leaves more disorder than a real glass has, and the composition may really crystallise or unmix.", "cell": "Number 3 of 6. One cell's values scatter about the glass's.", "atoms_in_the_cell": {"N": 46, "O": 13, "Si": 41}, "structure": {"method": "A learned potential's quench, last relaxed in r²SCAN+rVV10 by our DFT code.", "cubic_cell_side_angstrom": 10.438, "positions_angstrom": {"N": [[3.14, 5.38, 9.91], [7.9, 1.91, 1.65], [9.95, 1.96, 10.3], [4.45, 7.33, 8.43], [1.34, 2.09, 5.36], [6.04, 8.63, 6.5], [5.36, 1.67, 2.92], [6.01, 1.51, 5.43], [1.17, 9.51, 0.92], [2.79, 4.91, 4.67], [9.37, 5.95, 1.16], [6.74, 9.0, 9.05], [2.02, 3.47, 7.46], [0.32, 7.25, 5.95], [0.83, 0.27, 3.05], [10.12, 3.49, 2.25], [5.83, 0.15, 0.6], [1.37, 8.46, 8.26], [1.97, 2.03, 1.06], [8.25, 3.29, 4.39], [9.1, 8.72, 2.1], [5.44, 0.87, 8.21], [9.57, 5.79, 3.8], [8.47, 8.01, 7.41], [6.81, 6.04, 8.02], [1.56, 5.56, 2.03], [6.95, 10.27, 3.24], [2.54, 0.69, 7.6], [6.86, 3.2, 6.96], [9.82, 5.96, 8.39], [5.74, 6.03, 0.39], [8.15, 4.12, 10.22], [4.65, 6.68, 5.73], [6.94, 7.51, 2.29], [0.62, 4.38, 10.27], [7.85, 1.2, 9.27], [2.94, 8.6, 6.03], [4.32, 6.2, 3.01], [0.72, 8.05, 3.63], [0.87, 9.86, 5.76], [2.14, 5.96, 7.17], [4.33, 7.98, 0.8], [5.53, 4.1, 4.36], [8.38, 8.41, 4.74], [4.41, 4.68, 7.55], [9.72, 9.6, 9.44]], "O": [[3.6, 10.23, 9.77], [1.0, 7.12, 10.33], [3.44, 10.33, 1.95], [4.73, 9.59, 4.43], [8.34, 5.51, 6.02], [0.2, 4.38, 5.77], [3.62, 3.76, 2.38], [3.58, 2.55, 9.28], [10.42, 1.39, 7.75], [8.33, 7.45, 10.13], [6.18, 3.86, 1.7], [5.85, 3.75, 9.42], [7.8, 0.19, 6.73]], "Si": [[8.41, 6.28, 7.45], [6.06, 4.42, 7.93], [7.71, 9.03, 6.24], [1.99, 9.61, 7.11], [10.32, 5.24, 2.37], [1.41, 1.93, 7.05], [6.44, 0.18, 9.43], [1.43, 8.34, 5.16], [0.31, 9.17, 2.39], [4.34, 6.69, 10.02], [8.35, 2.41, 0.0], [8.4, 8.63, 9.03], [4.49, 5.48, 4.6], [1.93, 0.53, 1.65], [0.99, 0.69, 4.67], [6.54, 0.89, 1.94], [6.49, 4.53, 0.25], [4.28, 9.71, 0.72], [0.8, 8.72, 9.88], [1.8, 4.55, 6.1], [2.89, 5.11, 2.94], [9.62, 0.85, 9.07], [6.59, 1.39, 7.04], [6.62, 3.12, 5.24], [8.72, 2.81, 2.82], [5.63, 0.49, 4.15], [0.77, 6.89, 7.58], [1.67, 5.66, 0.29], [8.41, 7.34, 1.3], [7.75, 8.8, 3.18], [4.6, 8.43, 5.6], [3.82, 6.26, 7.21], [5.1, 3.34, 2.82], [6.08, 7.73, 8.01], [0.63, 2.88, 0.74], [9.8, 7.34, 4.54], [9.26, 4.64, 5.02], [3.2, 4.0, 8.62], [3.79, 1.04, 8.71], [5.37, 6.95, 1.83], [9.55, 5.17, 10.0]]}}, "density": {"method": "The volume that VASP's r²SCAN+rVV10 gave after the learned potential's quench.", "known_error": "It was 4% from the measured density (root mean square) in 45 oxide glasses and dense films.", "g_per_cm3": 2.93}, "thermal_conductivity": {"method": "Calculated by the harmonic theory of Allen and Feldman, in r²SCAN+rVV10 without spin, by our plane-wave PAW DFT code. That relaxed the cell's atoms again at its volume, to 0.003 eV/Å, and found its force constants by perturbation theory, at 500 eV and Γ. They were interpolated to 4×4×4 wavevectors, with the long-ranged forces of the Born charges. A mode's diffusivity sums its couplings to the others by the heat flux, and we gave that sum's delta function a Gaussian's standard deviation of 1.8 meV, which is four spacings of the lower half of the modes. The modes have Bose–Einstein statistics, and the structure is frozen at every temperature. Anharmonicity, the long free paths of sound waves, any electrons' heat and a film's interfaces are left out.", "known_error": "It usually reads low, and it failed its check on films. For about 55 bulk oxide glasses at room temperature, it gave a median 0.8 of the measured value, and 0.65 to 1.1 for eight in ten. About a quarter of those were measured as diffusivities, which we multiplied by our own heat capacities. For 19 oxide and nitride films the median was 0.8 too, but that range was 0.5 to 1.6, and it predicted the changes between one laboratory's films no better than assuming none. In–Zn and In–Ga–Zn oxides read 0.45 to 0.75, and no oxide of Hf or Zr could be checked. Other temperatures are nearly unchecked, and the cold values can be much lower still, as Si₃N₄'s was at 100 K.", "cautions": ["Some of these results are doubtful; see the notes after them."], "at_300_k_w_per_m_k": 1.36, "along_x_y_and_z_at_300_k_w_per_m_k": [1.27, 1.33, 1.48], "by_temperature_w_per_m_k": {"100 K": 0.486, "150 K": 0.797, "200 K": 1.04, "250 K": 1.22, "300 K": 1.36, "400 K": 1.55, "500 K": 1.66, "600 K": 1.74}, "notes_on_the_results": {"cautions": ["In this cell, halving or doubling the Gaussian changes the value at 100 K by 16%."]}}, "dielectric_response": {"method": "Perturbation theory in r²SCAN+rVV10 by our DFT code, on a shifted 2×2×2 mesh, with the ions' part from the harmonic modes at Γ. One soft mode can dominate that part in a cell.", "known_error": "These weren't themselves checked against measurements. In 356 oxide cells both constants were a median 2% above those of a method in VASP, whose static constant erred by about 25% against measured oxides. That one was 1.6 to 1.8 times too high for five of nine films with much La or Zr, and only 0.4 to 0.6 of the four highest measured constants, those of Nb₂O₅, SrTa₂O₆, LaLuO₃ and a bismuth borate.", "electronic_dielectric_constant": 3.71, "static_dielectric_constant": 7.33, "mean_born_charges_e": {"N": -2.35, "O": -2.02, "Si": 3.28}}, "run_times": ["r²SCAN+rVV10 relaxation, perturbation theory with a field and Allen–Feldman sums in our DFT code (100 atoms): 384 s on 16 vCPUs (AMD EPYC)."]}